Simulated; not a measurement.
{"formula": "Ir7Zn5B3", "space_group": "Pmma", "property": "orbital make-up of the electronic states", "method": {"name": "r²SCAN, with Löwdin's projections of the states", "program": "our DFT code", "known_error": "In our tests on 61 crystals, our DFT code and VASP agreed within 0.05 eV on a centre and 1 point on a share nine times in ten, but another choice of orbitals often changes a share by 10 to 60% of itself, and typically moves a centre by 0.1 eV, or by 0.3 for an early metal's d and 0.7 for a metal's p."}, "notes": ["Our DFT code projects the states on free atoms' orbitals, made orthogonal by Löwdin's method, and our own script averages over energy, so counts and shares are approximate.", "A shell's centre is the mean energy of the middle 80% of its filled states, over all its element's atoms, and its marks are the means around their 10% and 90% points. Its count includes its share of the bonds, so a formally empty shell has one too.", "In our tests against measurement (in arXiv:1505.05245 and arXiv:2007.11150), r²SCAN put the d states of Zn and Cd 1.6 to 3.2 eV too high.", "Energies are from the Fermi level, and states are counted down to −12 eV, or −17 for Zn 3d and B 2p. A shell may have gaps between its marks, so its centre is a mean and needn't be a level. Weight in a distant band can pull a mark far out, and the centre too.", "Densities of states are of both spins, and are converged to about 5%, except beside narrow peaks and in dips. Those at the Fermi level are averaged over about 0.1 eV, so beside a steep edge they take in its tail.", "The rest of the states lies in shells that aren't named, such as most elements' outer s, or in no orbital, as between the atoms. Most metals' empty p shells aren't projected on, so their neighbours' counts and shares take in part of that weight.", "These states are calculated without spin–orbit coupling, which would split Ir 5d."], "caution": "The crystal's structure or ground state is in some doubt; see the notes after the results.", "values": {"filled_shells": {"Ir 5d": {"electrons_per_atom": 8.2, "centre_eV": -3.23, "lower_mark_eV": -6.9, "upper_mark_eV": -0.9}, "Zn 3d": {"electrons_per_atom": 10.0, "centre_eV": -7.31, "lower_mark_eV": -7.8, "upper_mark_eV": -6.3}, "B 2p": {"electrons_per_atom": 2.6, "centre_eV": -5.43, "lower_mark_eV": -8.5, "upper_mark_eV": -1.9}}, "states_at_the_fermi_level_per_eV_per_atom": 0.26, "mean_states_per_eV_per_atom_in_ranges_from_the_fermi_level": {"−1.5 to 0 eV": 0.69, "−0.3 to 0 eV": 0.31, "0 to 0.3 eV": 0.25, "0 to 1.5 eV": 0.22}, "shares_at_the_fermi_level_percent": {"Ir 5d": 65, "B 2p": 10, "Zn 3d": 2, "the rest": 23}, "states_at_the_fermi_level_per_eV_per_atom_of_its_element": {"Ir 5d": 0.37, "Zn 3d": 0.014, "B 2p": 0.13}}, "structure": {"cell": {"a": 11.151, "b": 2.847, "c": 11.759}, "sites": [["Ir", "2a", 0, 0, 0], ["Ir", "2e", 0.25, 0, 0.0237], ["Ir", "2e", 0.25, 0, 0.6809], ["Ir", "4i", 0.0813, 0, 0.2218], ["Ir", "4i", 0.1241, 0, 0.4628], ["Zn", "2f", 0.25, 0.5, 0.3126], ["Zn", "4j", 0.0485, 0.5, 0.6368], ["Zn", "4j", 0.1316, 0.5, 0.8459], ["B", "2f", 0.25, 0.5, 0.5371], ["B", "4j", 0.1177, 0.5, 0.0926]], "relaxed_in": "r²SCAN", "starting_structure": "a calculated one from the Materials Project"}, "ground_state": {"method": "r²SCAN", "program": "our DFT code", "energy_above_hull_meV_per_atom": 0, "magnetic_order": "none"}, "notes_on_the_results": {"notes": ["Within 1.5 eV of the Fermi level the density of states, per eV and atom and averaged over about 0.1 eV, is highest (1.00) at −1.45 eV. Within 1.5 eV of the Fermi level it is lowest (0.17) at +0.95 eV.", "The remaining notes are on the crystal's structure and ground state.", "Learned potentials relaxed some other structures of this formula and put them higher, and DFT didn't calculate them, so one may still be lower."]}, "run_times": {"this_property": ["Our DFT code, r²SCAN single point with density of states (30 atoms, 144 k-points, 828-point k-mesh for the density of states): 2.1 min on 16 vCPUs (AMD EPYC)."]}}